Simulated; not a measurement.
{"material": "amorphous Hf₅₁Zr₃₉Ti₁₀ oxide", "family": "amorphous high-κ oxides", "design": {"base": "Hf", "second": "Zr", "second_percent": 39, "third": "Ti", "third_percent": 10, "fourth": null, "fourth_percent": 0, "nitrogen": 0}, "nominal_atomic_percent": {"Hf": 17.0, "O": 66.67, "Ti": 3.33, "Zr": 13.0}, "method": "One cell of this glass, which learned potentials quenched from the melt and DFT then relaxed. One cell's values scatter about the glass's. Springs kept the hot anions from pairing. So fast a quench leaves more disorder than a real glass has, and the composition may really crystallise or unmix. VASP then calculated the cells in r²SCAN+rVV10 at one k-point, without spin. A cell counts as relaxed if no force is over 0.15 eV/Å. A learned potential proposes how the ions follow a strain or a field, and directions in which it slides are pinned. That can leave one cell's modulus a fifth too high. The moduli are Voigt's averages, an upper bound. Neighbours are counted within 1.32 times the cation's usual distance to its three nearest anions, and their means are over the cations. The mean bond length averages each kind of bond's median. The formation energy is from the elements' crystals and molecules, whose runs had their own cutoff and k-meshes, with no correction. The electrons' responses are plain r²SCAN's. The spectrum is of independent electrons on a finer mesh, with the empty bands raised by HSE06's shift. Tauc's line is fitted where α is 30,000 to 200,000 per cm, and no gap is given where it ends well below the cells' lowest transitions. The index is at 633 nm, from ε∞ in a finite field, with that spectrum's dispersion.", "check_against_measurements": {"summary": "Against measurements on dense films and bulk glasses of oxides and oxynitrides, this method's mean error, and its root-mean-square error in a change, were: density 1% low and 5% (45 cases); Young's modulus 18% low and 21% (29 cases); index 1% high and 3% (34 cases); dielectric constant κ 3% low and 37% (76 cases); Tauc gap 13% low and 23% (31 cases, and 1 with no value). Over amorphous materials of all sorts, they were 1% high and 2% for 50 bond lengths, and 1% high and 13% for 53 coordination numbers. No formation energy or thermal conductivity was compared.", "properties": {"density": {"bar": "met", "least_change_taken_as_resolved": "12%"}, "Young's modulus": {"bar": "missed, with an error in a change of 21% (23% among films), against a bar of 11% and 64% for predicting no change", "least_change_taken_as_resolved": "26%"}, "refractive index": {"bar": "missed, with an error in a change of 4.1% among films, against a bar of 3.5% and 19% for predicting no change", "least_change_taken_as_resolved": "7%"}, "dielectric constant κ": {"bar": "missed, with an error in a change of 37% (45% among films), against a bar of 15% and 90% for predicting no change", "least_change_taken_as_resolved": "57%"}, "Tauc gap": {"bar": "missed, with an error in a change of 23%, against a bar of 9% and 39% for predicting no change", "least_change_taken_as_resolved": "26%"}, "mean bond length": {"bar": "missed, with an error in a change of 2.7% among films, against a bar of 2% and 22% for predicting no change", "least_change_taken_as_resolved": "4%"}, "mean coordination number": {"bar": "missed, with an error in a change of 13% (15% among films), against a bar of 10% and 69% for predicting no change", "least_change_taken_as_resolved": "17%"}}}, "known_limit": "In the comparison with measurements, five of nine films with much La or Zr had a calculated κ of 1.6 to 1.8 times the measured one, though two of LaLuO₃ had a third too little. So a rise in κ that comes from adding either may not be real.", "atoms_in_the_cell": {"Hf": 17, "O": 66, "Ti": 3, "Zr": 13}, "density_g_per_cm3": 7.513, "youngs_modulus_gpa": 97.364, "mean_coordination": 6.394, "mean_bond_length_angstrom": 2.114, "formation_energy_ev_per_atom": -3.641, "static_dielectric_constant": 26.07, "refractive_index": 2.176, "tauc_gap_ev": 4.67, "bulk_modulus_gpa": 77.444, "shear_modulus_gpa": 37.724, "electronic_dielectric_constant": 4.576, "hse06_gap_between_levels_at_gamma_ev": 4.631, "failures": [], "structure_from_the_learned_potential": {"cubic_cell_side_angstrom": 10.682, "positions_angstrom": {"Hf": [[5.134, 3.066, 8.462], [0.87, 4.768, 3.428], [9.753, 4.237, 0.378], [8.427, 8.714, 1.274], [6.726, 0.768, 6.696], [10.023, 9.811, 6.029], [5.174, 4.728, 5.415], [8.023, 4.103, 7.523], [5.822, 7.251, 3.334], [6.174, 8.632, 9.289], [8.036, 4.125, 3.882], [0.363, 2.599, 5.683], [6.385, 5.542, 0.144], [1.686, 10.652, 4.087], [9.815, 1.588, 2.595], [2.731, 9.81, 10.082], [2.187, 4.086, 8.787]], "O": [[1.515, 5.751, 7.974], [8.819, 10.387, 2.481], [0.556, 0.501, 7.031], [0.794, 3.249, 10.0], [5.685, 0.993, 2.093], [2.854, 4.599, 3.367], [6.494, 4.472, 9.105], [0.935, 0.637, 2.214], [7.616, 7.326, 10.483], [3.291, 10.106, 8.258], [7.227, 3.417, 5.593], [6.975, 2.287, 7.971], [4.651, 1.789, 6.774], [7.913, 4.543, 0.95], [5.046, 6.479, 1.606], [5.69, 0.322, 4.94], [7.888, 2.117, 3.163], [0.969, 4.549, 5.515], [7.409, 9.941, 10.592], [9.069, 5.838, 7.662], [3.431, 0.704, 0.632], [0.62, 6.633, 4.203], [3.075, 3.068, 1.214], [9.018, 3.363, 9.292], [2.175, 7.87, 9.674], [10.309, 6.032, 10.346], [2.662, 7.444, 6.563], [6.354, 5.235, 3.754], [6.25, 10.388, 8.196], [10.531, 0.803, 4.533], [9.101, 8.171, 5.076], [3.471, 0.562, 3.232], [0.319, 3.204, 1.785], [1.366, 2.714, 7.519], [9.245, 1.669, 0.528], [4.043, 4.569, 7.449], [10.038, 3.231, 4.023], [9.516, 2.776, 6.911], [7.818, 7.283, 2.673], [2.321, 9.006, 1.365], [5.306, 3.976, 1.067], [2.243, 1.776, 5.172], [0.88, 9.111, 4.998], [10.496, 8.171, 7.38], [4.676, 9.28, 10.613], [7.805, 8.187, 7.986], [10.018, 8.678, 10.499], [8.733, 5.702, 4.994], [6.323, 8.151, 5.186], [4.441, 6.459, 4.873], [4.766, 3.026, 4.333], [8.908, 0.528, 8.459], [1.571, 5.904, 1.613], [3.238, 5.212, 10.064], [4.159, 8.583, 3.525], [10.204, 8.067, 2.231], [3.219, 10.3, 5.655], [6.364, 9.227, 2.403], [3.354, 2.358, 9.024], [1.216, 0.603, 9.757], [5.235, 6.813, 9.593], [8.182, 0.037, 5.503], [9.658, 5.311, 2.619], [6.542, 5.535, 6.692], [4.917, 8.097, 7.579], [5.758, 1.919, 10.167]], "Ti": [[4.795, 2.184, 1.009], [4.167, 1.453, 4.741], [9.486, 6.957, 3.598]], "Zr": [[4.386, 9.844, 1.94], [3.491, 5.077, 1.575], [2.677, 0.968, 7.321], [7.139, 0.234, 3.469], [0.863, 6.686, 6.257], [0.927, 7.603, 0.813], [10.419, 1.827, 8.648], [7.695, 1.106, 9.926], [9.433, 7.399, 9.015], [4.219, 8.453, 5.698], [1.622, 1.829, 0.705], [3.502, 6.789, 8.5], [7.718, 7.117, 6.258]]}}, "structure_relaxed_by_dft": {"cubic_cell_side_angstrom": 10.62, "positions_angstrom": {"Hf": [[5.014, 3.145, 8.45], [0.972, 4.701, 3.425], [9.744, 4.24, 0.483], [8.419, 8.629, 1.263], [6.711, 0.93, 6.61], [9.899, 9.76, 6.06], [4.743, 4.746, 5.26], [7.94, 4.039, 7.519], [5.806, 7.193, 3.321], [6.211, 8.652, 9.186], [7.776, 3.869, 4.009], [0.299, 2.546, 5.629], [6.385, 5.558, 0.151], [1.638, 10.542, 4.039], [9.719, 1.543, 2.57], [2.713, 9.735, 9.967], [2.047, 4.184, 8.688]], "O": [[1.414, 5.853, 7.856], [8.767, 10.27, 2.484], [0.526, 0.55, 6.951], [0.778, 3.272, 9.984], [5.656, 0.897, 2.084], [3.069, 4.774, 3.524], [6.409, 4.526, 9.057], [0.909, 0.594, 2.165], [7.637, 7.281, 10.383], [3.334, 10.034, 8.157], [7.221, 2.978, 5.66], [6.868, 2.32, 8.06], [4.575, 1.891, 6.752], [7.882, 4.543, 0.971], [5.032, 6.485, 1.567], [5.587, 0.242, 4.987], [7.763, 1.972, 3.131], [1.038, 4.406, 5.415], [7.413, 9.888, 10.517], [8.905, 5.832, 7.607], [3.409, 0.697, 0.6], [0.647, 6.552, 4.173], [3.069, 3.029, 1.397], [8.951, 3.396, 9.273], [2.223, 7.789, 9.631], [10.319, 5.993, 10.292], [2.742, 7.573, 6.549], [6.181, 5.136, 3.767], [6.242, 10.434, 8.141], [10.43, 0.74, 4.489], [9.173, 7.921, 5.249], [3.415, 0.537, 3.179], [0.381, 3.144, 1.846], [1.324, 2.734, 7.472], [9.218, 1.675, 0.505], [3.892, 4.657, 7.344], [9.839, 3.191, 3.994], [9.443, 2.778, 6.914], [7.799, 7.155, 2.643], [2.348, 8.943, 1.357], [5.309, 3.952, 1.063], [2.184, 1.792, 5.061], [0.868, 9.01, 5.055], [10.528, 8.276, 7.463], [4.667, 9.257, 10.483], [7.832, 8.191, 7.888], [10.017, 8.626, 10.456], [8.574, 5.537, 4.887], [6.428, 8.2, 5.033], [4.444, 6.616, 4.894], [4.79, 2.94, 4.238], [8.827, 0.56, 8.365], [1.651, 5.796, 1.6], [3.308, 5.124, 9.943], [4.173, 8.602, 3.526], [10.164, 7.99, 2.257], [3.13, 10.316, 5.615], [6.352, 9.085, 2.304], [3.249, 2.429, 9.005], [1.247, 0.613, 9.626], [5.235, 6.854, 9.547], [8.101, 10.607, 5.463], [9.787, 5.292, 2.492], [6.404, 5.277, 6.504], [5.111, 7.998, 7.445], [5.648, 1.925, 10.129]], "Ti": [[4.766, 2.151, 1.075], [4.081, 1.413, 4.678], [9.42, 6.767, 3.58]], "Zr": [[4.354, 9.746, 1.863], [3.556, 5.043, 1.575], [2.635, 1.007, 7.313], [7.064, 0.063, 3.484], [0.9, 6.948, 6.174], [0.942, 7.526, 0.844], [10.335, 1.848, 8.635], [7.585, 1.125, 9.84], [9.427, 7.354, 8.952], [4.321, 8.596, 5.67], [1.636, 1.824, 0.697], [3.573, 6.764, 8.401], [7.555, 6.981, 6.252]]}}, "run_times": ["melt and quench on the learned potential PET-MAD-S 1.6 (with VASP's single points, to correct its pressure), 6 runs (99 to 102 atoms): 6,992 to 10,559 s each on 4 vCPUs (AMD EPYC).", "r²SCAN+rVV10 relaxation in VASP, 6 runs (99 to 102 atoms): 496 to 1,968 s each on 16 vCPUs (AMD EPYC, Intel Xeon).", "r²SCAN response to a field in VASP, 4 runs (99 to 102 atoms): 1,335 to 2,331 s each on 16 vCPUs (AMD EPYC).", "r²SCAN+rVV10 force constants in VASP, 4 runs (99 to 102 atoms): 748 to 1,079 s each on 16 vCPUs (AMD EPYC, Intel Xeon).", "r²SCAN+rVV10 elastic constants in VASP, 6 runs (99 to 102 atoms): 990 to 3,731 s each on 16 vCPUs (AMD EPYC).", "HSE06 levels in VASP, 4 runs (99 to 102 atoms): 290 to 341 s each on 16 vCPUs (AMD EPYC, Intel Xeon).", "r²SCAN optical spectrum in VASP, 4 runs (99 to 102 atoms): 870 to 1,063 s each on 16 vCPUs (AMD EPYC)."]}